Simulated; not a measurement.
{"formula": "ZnTeO4", "space_group": "Pnc2", "property": "relaxed structure and formation energy", "method": {"name": "r²SCAN", "program": "our DFT code", "known_error": "On oxides and halides in our tests, it missed measured formation enthalpies by 0.07 eV per atom and volumes by 1% on average. Its competing phases and elements may have used any of our builds. Put on one zero, their energies agreed within 0.13 meV per atom in nine of ten, but about one magnetic run in fifty ended in another state."}, "notes": ["A learned potential took the relaxation's first steps, and DFT finished it. No distortion of lower symmetry was looked for, except any that an order of spins or orbitals brings, so the crystal may be unstable against one.", "The values with spin–orbit coupling rest on a further run, with no atom moved. All the others leave it out. In our tests on six compounds, our DFT code and VASP differed by 0.01 eV per atom on average in the coupling's effect on the formation energy.", "The hull is built from a list of measured and predicted phases of these elements, in the same method. Most of those were relaxed by a learned potential and then loosely by DFT, which in a few left the potential's cell as it was.", "A label such as O1 counts that element's sites, in the structure's order.", "The formation energy is relative to hcp Zn, trigonal Te and O₂ molecules.", "The gap of an oxide of Zn, Cd, In or tetravalent Sn in r²SCAN is often half the real one."], "values": {"formation_energy_eV_per_atom": -1.232, "energy_above_hull_meV_per_atom": 23, "cohesive_energy_eV_per_atom": 3.75, "band_gap_eV": 1.1, "gap_is_direct": true, "least_direct_gap_eV": 1.1, "density_g_per_cm3": 6.44, "volume_Å3_per_atom": 11.04, "magnetic_order": "none", "formation_energy_with_spin_orbit_eV_per_atom": -1.22, "band_gap_with_spin_orbit_eV": 1.1, "least_direct_gap_with_spin_orbit_eV": 1.1, "dimensions_of_bonding": 3, "is_polar": true, "nearest_neighbours_Å": {"Te–O": 1.86, "Zn–O": 2.04}, "neighbours": {"Zn": "6 O (2 at 2.04, 2 at 2.11 and 2 at 2.13 Å) [ZnO₆ octahedron, angles 74 to 110°]", "Te": "6 O (2 at 1.86, 2 at 1.96 and 2 at 2.02 Å) [TeO₆ octahedron, angles 83 to 96°]", "O1": "1 Te at 1.86 Å and 2 Zn at 2.04 and 2.13 Å", "O2": "2 Te at 1.96 and 2.02 Å and 1 Zn at 2.11 Å"}, "shortest_distances_of_other_pairs_Å": {"Zn–Zn": 3.62}, "lowest_mixture_of_other_formulas": [{"formula": "Zn3TeO6", "space_group": "C2/c", "share_of_atoms": 0.556, "formation_energy_eV_per_atom": -1.472, "structure_is_by_analogy": true}, {"formula": "TeO3", "space_group": "R-3c", "share_of_atoms": 0.444, "formation_energy_eV_per_atom": -0.932, "structure_is_from": "the Materials Project"}], "energy_above_that_mixture_meV_per_atom": 0}, "structure": {"cell": {"a": 5.148, "b": 4.609, "c": 5.583}, "sites": [["Zn", "2a", 0, 0, 0], ["Te", "2b", 0.5, 0, 0.324], ["O", "4c", 0.1933, 0.2094, 0.2903], ["O", "4c", 0.3411, 0.7439, 0.5619]], "relaxed_in": "r²SCAN", "before_relaxation": {"source": "a calculated one from the Alexandria database", "space_group": "Pnc2", "cell": {"a": 5.236, "b": 4.673, "c": 5.671}, "sites": [["Zn", "2a", 0, 0, 0], ["Te", "2b", 0.5, 0, 0.3213], ["O", "4c", 0.1933, 0.209, 0.2868], ["O", "4c", 0.3399, 0.7437, 0.5594]]}}, "notes_on_the_results": {"notes": ["Through its 6 O, Zn shares edges with 2 Te, and corners with 4 Zn (Zn–O–Zn 120°) and 4 Te. Through its 6 O, Te shares edges with 2 Zn, and corners with 4 Zn and 4 Te (Te–O–Te 131°).", "The crystal lies 23 meV per atom above another structure of this formula, one built by analogy with a form of CuTeO₄, in space group Pbcn. That structure has a formation energy of −1.255 eV per atom and 11.2 Å³ per atom, and is listed with 24 atoms in its primitive cell. On its own mesh of k-points, that structure's gap is 1.3 eV in r²SCAN.", "No moments survive from a start with parallel spins.", "The band gap is direct, at Γ."]}, "run_times": {"relaxation_and_ground_state": ["The learned potential PET-MAD, first guess at the structure, which DFT may not use (12 atoms): 11 s on 4 vCPUs (AMD EPYC).", "Our DFT code, r²SCAN single point, 3 runs (12 atoms): from 6 s (48 k-points) to 17 s (300 k-points) on 4 vCPUs (AMD EPYC), summing to 36 s.", "Our DFT code, r²SCAN relaxation (12 atoms, 150 k-points, 5 steps): 19 s on 4 vCPUs (AMD EPYC).", "Our DFT code, r²SCAN single point with band energies, 2 runs (12 atoms, 72 k-points): 8 s (bands at 4 k-points) and 22 s (bands at 114 k-points) on 4 vCPUs (AMD EPYC).", "Our DFT code, r²SCAN+SOC single point with band energies (12 atoms, 48 k-points, bands at 12 k-points): 20 s on 4 vCPUs (AMD EPYC).", "Together these used 7.7 vCPU-minutes."]}}